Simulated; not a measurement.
{"formula": "NH4FePO4·H2O", "space_group": "Pc", "property": "orbital make-up of the electronic states", "method": {"name": "r²SCAN+U+rVV10 (U = 2.5 eV on Fe), with Löwdin's projections of the states", "program": "our DFT code", "known_error": "In our tests on eleven compounds of Cr to Ni, VASP's U, which acts on other orbitals than our DFT code's, gave the d states 1 to 9 points more of the valence edge, in one made the lowest empty state another band's, and moved the d states' centre up by up to 0.4 eV and the anion's p down by up to 0.6 in the five where those were compared, while another choice of orbitals often changes a share by 10 to 60% of itself."}, "notes": ["Our DFT code projects the states on free atoms' orbitals, made orthogonal by Löwdin's method, and our own script averages over energy, so counts and shares are approximate.", "A shell's centre is the mean energy of the middle 80% of its filled states, over all its element's atoms, and its marks are the means around their 10% and 90% points. Its count includes its share of the bonds, so a formally empty shell has one too.", "What a shell has below the lowest energy that is counted, as in the 2s bands of N, O and F, is left out, so its count can be short.", "Energies are from the valence-band top, and states are counted down to −12 eV. A shell may have gaps between its marks, so its centre is a mean and needn't be a level. Weight in a distant band can pull a mark far out, and the centre too.", "The U lowers the filled states of the shell that it acts on and raises the empty ones, so these figures depend on its size.", "The shares of the highest filled and the lowest empty state are means over any states that are degenerate with them. Those within 0.3 eV can differ, since a flatter band nearby can outweigh that state.", "The rest of the states lies in shells that aren't named, such as most elements' outer s, or in no orbital, as between the atoms. At the lowest empty state it is so large that the named shells are a poor description. Most metals' empty p shells aren't projected on, so their neighbours' counts and shares take in part of that weight.", "The remaining notes are on the crystal's structure and ground state.", "In our tests on oxides, the gap in r²SCAN with a U missed measured ones by 0.5 eV on average, and was about as often too wide as too narrow.", "r²SCAN+U+rVV10 can choose the wrong magnetic order, or give one to a crystal that really has none.", "With a U, an order of the d orbitals can distort a crystal far more than it really does."], "caution": "The crystal's structure or ground state is in some doubt; see the notes after the results.", "values": {"filled_shells": {"N 2p": {"electrons_per_atom": 4.2, "centre_eV": -8.85, "lower_mark_eV": -9.6, "upper_mark_eV": -6.1}, "H 1s": {"electrons_per_atom": 0.4, "centre_eV": -9.07, "lower_mark_eV": -9.7, "upper_mark_eV": -7.5}, "Fe 3d": {"electrons_per_atom": 6.2, "centre_eV": -3.21, "lower_mark_eV": -6.1, "upper_mark_eV": -0.2}, "P 3p": {"electrons_per_atom": 1.1, "centre_eV": -6.63, "lower_mark_eV": -8.1, "upper_mark_eV": -4.1}, "O 2p": {"electrons_per_atom": 5.1, "centre_eV": -4.76, "lower_mark_eV": -8.5, "upper_mark_eV": -2.3}}, "shares_within_0.3_eV_of_the_valence_band_top_percent": {"Fe 3d": 92, "O 2p": 7, "the rest": 1}, "shares_within_0.3_eV_of_the_conduction_band_bottom_percent": {"Fe 3d": 92, "O 2p": 3, "H 1s": 1, "the rest": 4}, "shares_of_the_highest_filled_state_percent": {"Fe 3d": 90, "O 2p": 9, "the rest": 1}, "shares_of_the_lowest_empty_state_percent": {"H 1s": 30, "Fe 3d": 10, "O 2p": 2, "the rest": 58}}, "structure": {"cell": {"a": 4.783, "b": 8.753, "c": 7.186, "beta": 128.32}, "sites": [["N", "2a", 0, 0.0298, 0], ["H", "2a", 0.1129, 0.1113, 0.1294], ["H", "2a", 0.1993, 0.0323, 0.5151], ["H", "2a", 0.3421, 0.2915, 0.8522], ["H", "2a", 0.5227, 0.3069, 0.1232], ["H", "2a", 0.8352, 0.0808, 0.8338], ["H", "2a", 0.8423, 0.0421, 0.5157], ["Fe", "2a", 0.8782, 0.4777, 0.0147], ["P", "2a", 0.4434, 0.3018, 0.513], ["O", "2a", 0.1393, 0.3256, 0.5245], ["O", "2a", 0.3616, 0.3711, 0.2849], ["O", "2a", 0.5257, 0.1306, 0.5294], ["O", "2a", 0.5702, 0.2847, 0.0113], ["O", "2a", 0.7869, 0.3891, 0.7205]], "relaxed_in": "r²SCAN+U+rVV10 (U = 2.5 eV on Fe)", "starting_structure": "a calculated one from the Materials Project"}, "ground_state": {"method": "r²SCAN+U+rVV10", "program": "our DFT code", "energy_above_hull_meV_per_atom": 0, "magnetic_order": "antiferromagnetic"}, "notes_on_the_results": {"notes": ["The remaining notes are on the crystal's structure and ground state.", "The crystal's relaxation began in space group Pmn2_1 with 28 atoms in the primitive cell, and didn't keep that symmetry.", "The electrons with a U may settle in several states, and this is the lowest that a search found in this cell."]}, "run_times": {"this_property": ["Our DFT code, r²SCAN+U+rVV10 single point with density of states (56 atoms, 4×4×4 k-mesh, 9×9×9 k-mesh for the density of states, spin-polarised): 6.0 min on 16 vCPUs (AMD EPYC)."]}}